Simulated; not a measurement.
{"subject": "InSb with Zn on 6.25% of the In sites (9.0×10²⁰ cm⁻³)", "series": ["Dopants on 6.25% of the In sites of InSb (9.0×10²⁰ cm⁻³)", "Zn on In in InSb"], "host": {"name": "InSb", "space_group": "F-43m", "conventional_vectors_ang": {"a": [6.521, 0.0, 0.0], "b": [0.0, 6.521, 0.0], "c": [0.0, 0.0, 6.521]}, "about": "Its lattice was relaxed beforehand in our DFT code, with r²SCAN+rVV10.", "conduction_edge_at": "Γ", "valence_edge_at": "Γ"}, "cell": {"about": "One neutral dopant in a periodic cell with the undoped lattice, so the dopants form an ordered array, all of them substitutional, with no pairs, clusters or compensating defects. It doesn't show whether so much can be dissolved, or how much of it would be active in a real sample. In particular, one neutral dopant can't form a negative DX centre by taking another's electron.", "formula": "In15Sb16Zn", "nearest_dopants_apart_ang": 11.3, "vectors_ang": [[-6.521, 6.521, 6.521], [6.521, -6.521, 6.521], [6.521, 6.521, -6.521]]}, "structure": {"method": "r²SCAN in VASP 6.6.1 (our patched build), on a k-mesh of 3×3×3, through Γ, with our own optimiser. PBEsol first relaxed 6 starts with no symmetry in a cell of 64 atoms: the dopant on its site, with its neighbours moved out or in, with a bond broken in either of two ways, and shaken. r²SCAN then relaxed the lowest few there, each with the symmetry that it nearly had, and the best once more with no symmetry and a bond stretched. The lowest, and up to three others that might be lower at this concentration, were then relaxed in this cell. A form with less symmetry is taken only if it's lower by about 0.03 eV. In r²SCAN, a dopant whose valence differs from the replaced atom's began with a moment, and unless one is given lost it, or was lower without it. A hybrid's own relaxation, which wasn't run, might trap a carrier that this leaves free.", "site": "In site, beside 4 Sb", "point_group": "-43m", "keeps_the_site's_symmetry": true, "dopant's_move_ang": 0.0, "bonds_ang": ["Sb 2.658", "Sb 2.658", "Sb 2.658", "Sb 2.658"], "the_replaced_atom's_bonds_ang": ["Sb 2.824", "Sb 2.824", "Sb 2.824", "Sb 2.824"], "atoms_near_the_dopant_ang": ["Zn 0.000 0.000 0.000", "Sb 1.535 -1.535 -1.535", "Sb -1.535 1.535 -1.535", "Sb -1.535 -1.535 1.535", "Sb 1.535 1.535 1.535"]}, "lattice_strain": {"method": "r²SCAN in VASP 6.6.1 (our patched build): the doped cell's stress, less the undoped cell's and corrected for the plane waves' cutoff and the forces left on its atoms, over the host's stiffness. This is the strain that would free the cell, to first order, averaged over the dopant's orientations. It includes the free carriers' own effect. The bands below are at the undoped lattice, and the gap's further change is the undoped host's under this strain, in r²SCAN.", "known_error": "Against measured lattices, for 17 dopants in Si, Ge, diamond, GaAs, GaSb and two oxides, the median error in the strain over the dopants' density was 0.25 Å³, or 9%, with every sign right, which passed our check. In those oxides, Nb's in SrTiO₃ was 1% too large, and Sn's in In₂O₃ 37% too small. It has no layered host.", "mean_linear_strain_percent": -0.51, "linear_strain_over_the_dopants'_density_ang3": -5.66, "gap's_further_change_eV": 0.093}, "bands": {"method": "Each method is a self-consistent run in VASP 6.6.1 (our patched build) on the structure above, with a Gaussian smearing of 0.08 eV and no spin–orbit coupling. Our own script unfolds its orbitals by projecting them on the host's Bloch states. A doped cell's band edge is where most of the weight of the host's edge state has gone, so the dopant's own states may lie in the gap beyond it. Where the dopant splits degenerate states, an edge or valley is the mean of those that fold onto one k-point of the cell. Changes are from the same cell with no dopant, and an edge's own shift is against the mean potential at the cores of the host's atoms beyond the dopant's neighbours. A share on an atom is that of the weight within all the atoms' spheres. Carriers count as free where over half of their orbital (or 35%, if that gives a whole number of them) lies on the host's few states nearest the edge, or nearly all on its nearest dozen, and the edge itself holds some. Two filled orbitals that share one such state evenly count as one. The plane waves reach 430 eV, with the PAW files In_d_GW, Sb_GW and Zn_GW. The undoped host's Fermi surface for that many carriers comes from fine k-meshes of its primitive cell, in the same method, at 0 K, and gives the rigid bands' values. The unfolded band's shift and slope at 4 pairs of k-points then give the values with the dopant, and those with the same carriers in a uniform background in its place. Those points lie away from the array's Bragg planes, on HSE06's surface for the nearest of 0.5, 1, 2 or 3 carriers in the cell. An ordered array also slows an orbital just by mixing in the host's states that it folds nearby, as a random alloy wouldn't. So the slope is divided by that which the same mixture of up to 14 of the nearest would have in the rigid bands. The Fermi level and the edges keep the array's repulsion between those states, except among nearly level ones, whose mean is taken. The optical mass is ne²/ε₀ωp², with ωp unscreened, so a measured plasma edge lies lower by about √ε∞. It has no enhancement by phonons. None of these functionals has the carriers' dynamical screening, which narrows a real doped crystal's gap, and only the hybrid has part of their exchange. The absorption edge is the lowest vertical transition that the carriers don't block, whether or not it's allowed, with no excitons or band tails. The band that holds no carriers is taken to shift as its edge does. The array folds host states near the valence edge onto each other, and the dopant's self-consistent potential mixes them. The scattering potential is the root-mean-square matrix element between those that first become nearly level, about 0.27 eV from the edge and 0.68 Å⁻¹ apart, times the cell's volume. Where a second band is nearly level at the same wavevector, the mean includes the element with it too, which may be zero by symmetry. In the Born approximation the rate of scattering between them goes as its square. It isn't a mobility, and says nothing of scattering between other states. It's left out where the dopant mixes them strongly with further levels.", "known_error": "The masses missed our check against measured plasma energies: for 10 pairs of host and dopant, HSE06's median error was 32%, and the meta-GGAs' 19 to 34%. In HSE06, Mo in In₂O₃ got no mass, and counts as a miss. P in Ge was within 1%, Sn in In₂O₃ about 10% too light, C in GaAs 45% too heavy, and Nb in SrTiO₃ 65% too light. Two labs' masses for Al in ZnO themselves differ by a factor of 1.8. The rise of the absorption edge, or of the Fermi level over the valence edge, missed our check: for 10 donors in oxides and GaN, HSE06's was always above the measured one, by a median of 0.24 eV, or 82%, and the meta-GGAs' by 0.23 to 0.29 eV. It had the right order in 39 of the 41 pairs of one lab's samples that differ by over 0.05 eV. The gap's narrowing by carriers missed our check: for Si in β-Ga₂O₃ and Zn in GaAs, HSE06 gave only about 12% of that inferred from measurements, and the meta-GGAs about 5%. In our tests on F in ZnO and Al in Si, a cutoff of 620 eV with finer grids moved the meta-GGAs' change of gap, Fermi level and mass by at most 1%. For Al in 54 atoms of Si, a finer k-mesh moved HSE06's by 3%, 1% and under 1%. The array's shape matters. For 147 dopants in two shapes of cell, scaled to one concentration, r²SCAN's change of gap differed by a median of 0.012 eV (28% of it), and for one in ten by over 0.04 eV, or more than its own size. Between two shapes of cell, for 120 donors and acceptors in r²SCAN, the dopant's effect on the Fermi level differed by a median of 0.006 eV (2% of its depth), and for one in ten by over 0.04 eV (9%). Its effect on the mass differed by under 4% of the mass for nine in ten. ", "HSE06, a screened hybrid": {"k_mesh": "2×2×2, shifted off Γ", "spin": "It was run without spin.", "outcome": "Each dopant gives 1 free hole to the host's valence band, or 9.0×10²⁰ cm⁻³.", "undoped_gap_eV": 0.32, "gap_change_eV": -0.014, "conduction_edge": {"shift_eV": 0.083, "weight_kept_percent": 99, "on_the_dopant_percent": 2.5}, "valence_edge": {"shift_eV": 0.097, "weight_kept_percent": 99, "on_the_dopant_percent": 1.3}, "free_holes": {"with_the_dopant": {"fermi_level_below_the_valence_edge_eV": 0.31, "fermi_level_below_the_conduction_edge_eV": 0.616, "absorption_edge's_rise_eV": 0.57, "optical_mass_in_electron_masses": 0.388, "unscreened_plasma_energy_eV": 1.79}, "undoped_in_a_uniform_background": {"gap_change_eV": -0.018, "fermi_level_below_the_valence_edge_eV": 0.316, "absorption_edge's_rise_eV": 0.572, "optical_mass_in_electron_masses": 0.388, "unscreened_plasma_energy_eV": 1.79}, "undoped_with_rigid_bands": {"fermi_level_below_the_valence_edge_eV": 0.313, "absorption_edge's_rise_eV": 0.587, "optical_mass_in_electron_masses": 0.388, "unscreened_plasma_energy_eV": 1.79, "states_at_the_fermi_level_per_eV_cm3": 4.7e+21}}, "band_at_the_fermi_surface": {"slope_over_the_undoped_band's": 1.0, "at_each_pair_of_k_points": [1.01, 1.0, 1.0, 1.0], "with_only_the_seven_nearest_put_down_to_the_array": 1.0, "with_the_array's_own_slowing": 0.99, "weight_kept_percent": 97, "on_the_dopant_percent": 1.7, "mostly_in_its_shell": "p", "on_the_replaced_atom_when_undoped_percent": 1.3}, "scattering_potential_for_holes_eV_ang3": 37.0}, "r²SCAN, a meta-GGA": {"k_mesh": "6×6×6, shifted off Γ", "spin": "It was run without spin.", "outcome": "Each dopant gives 1 free hole to the host's valence band, or 9.0×10²⁰ cm⁻³.", "gap_change_eV": 0.006, "conduction_edge": {"shift_eV": 0.084, "weight_kept_percent": 99, "on_the_dopant_percent": 2.4}, "valence_edge": {"shift_eV": 0.078, "weight_kept_percent": 99, "on_the_dopant_percent": 1.5}, "free_holes": {"with_the_dopant": {"fermi_level_below_the_valence_edge_eV": 0.299, "fermi_level_below_the_conduction_edge_eV": 0.417, "absorption_edge's_rise_eV": 0.583, "optical_mass_in_electron_masses": 0.396, "unscreened_plasma_energy_eV": 1.77}, "undoped_in_a_uniform_background": {"gap_change_eV": 0.008, "fermi_level_below_the_valence_edge_eV": 0.305, "absorption_edge's_rise_eV": 0.591, "optical_mass_in_electron_masses": 0.398, "unscreened_plasma_energy_eV": 1.77}, "undoped_with_rigid_bands": {"fermi_level_below_the_valence_edge_eV": 0.307, "absorption_edge's_rise_eV": 0.585, "optical_mass_in_electron_masses": 0.394, "unscreened_plasma_energy_eV": 1.78, "states_at_the_fermi_level_per_eV_cm3": 4.8e+21}, "rigid_bands'_change_with_spin_orbit_coupling": {"fermi_level's_depth_eV": 0.196, "optical_mass_percent": 29}}, "band_at_the_fermi_surface": {"slope_over_the_undoped_band's": 0.99, "at_each_pair_of_k_points": [1.0, 1.0, 0.99, 0.99], "with_only_the_seven_nearest_put_down_to_the_array": 0.99, "with_the_array's_own_slowing": 0.98, "weight_kept_percent": 97, "on_the_dopant_percent": 2.0, "mostly_in_its_shell": "p", "on_the_replaced_atom_when_undoped_percent": 1.4}, "scattering_potential_for_holes_eV_ang3": 38.0}, "TASK, a meta-GGA made for band gaps": {"k_mesh": "6×6×6, shifted off Γ", "spin": "It was run without spin.", "outcome": "Each dopant gives 1 free hole to the host's valence band, or 9.0×10²⁰ cm⁻³.", "gap_change_eV": 0.01, "conduction_edge": {"shift_eV": 0.096, "weight_kept_percent": 99, "on_the_dopant_percent": 2.7}, "valence_edge": {"shift_eV": 0.086, "weight_kept_percent": 99, "on_the_dopant_percent": 1.6}, "free_holes": {"with_the_dopant": {"fermi_level_below_the_valence_edge_eV": 0.315, "fermi_level_below_the_conduction_edge_eV": 0.747, "absorption_edge's_rise_eV": 0.6, "optical_mass_in_electron_masses": 0.383, "unscreened_plasma_energy_eV": 1.8}, "undoped_in_a_uniform_background": {"gap_change_eV": 0.007, "fermi_level_below_the_valence_edge_eV": 0.322, "absorption_edge's_rise_eV": 0.604, "optical_mass_in_electron_masses": 0.385, "unscreened_plasma_energy_eV": 1.8}, "undoped_with_rigid_bands": {"fermi_level_below_the_valence_edge_eV": 0.324, "absorption_edge's_rise_eV": 0.599, "optical_mass_in_electron_masses": 0.382, "unscreened_plasma_energy_eV": 1.8, "states_at_the_fermi_level_per_eV_cm3": 4.6e+21}}, "band_at_the_fermi_surface": {"slope_over_the_undoped_band's": 1.0, "at_each_pair_of_k_points": [1.0, 1.0, 0.99, 0.99], "with_only_the_seven_nearest_put_down_to_the_array": 0.99, "with_the_array's_own_slowing": 0.98, "weight_kept_percent": 96, "on_the_dopant_percent": 2.1, "mostly_in_its_shell": "p", "on_the_replaced_atom_when_undoped_percent": 1.3}, "scattering_potential_for_holes_eV_ang3": 43.0}, "LAK, a meta-GGA made for gaps and bonding": {"k_mesh": "6×6×6, shifted off Γ", "spin": "It was run without spin.", "outcome": "Each dopant gives 1 free hole to the host's valence band, or 9.0×10²⁰ cm⁻³.", "gap_change_eV": -0.012, "conduction_edge": {"shift_eV": 0.074, "weight_kept_percent": 100, "on_the_dopant_percent": 2.4}, "valence_edge": {"shift_eV": 0.087, "weight_kept_percent": 99, "on_the_dopant_percent": 1.6}, "free_holes": {"with_the_dopant": {"fermi_level_below_the_valence_edge_eV": 0.297, "absorption_edge's_rise_eV": 0.548, "optical_mass_in_electron_masses": 0.401, "unscreened_plasma_energy_eV": 1.76}, "undoped_in_a_uniform_background": {"gap_change_eV": -0.004, "fermi_level_below_the_valence_edge_eV": 0.303, "absorption_edge's_rise_eV": 0.562, "optical_mass_in_electron_masses": 0.402, "unscreened_plasma_energy_eV": 1.76}, "undoped_with_rigid_bands": {"fermi_level_below_the_valence_edge_eV": 0.305, "absorption_edge's_rise_eV": 0.568, "optical_mass_in_electron_masses": 0.4, "unscreened_plasma_energy_eV": 1.76, "states_at_the_fermi_level_per_eV_cm3": 4.9e+21}}, "band_at_the_fermi_surface": {"slope_over_the_undoped_band's": 1.0, "at_each_pair_of_k_points": [1.0, 1.0, 1.0, 1.0], "with_only_the_seven_nearest_put_down_to_the_array": 1.0, "with_the_array's_own_slowing": 0.98, "weight_kept_percent": 96, "on_the_dopant_percent": 2.1, "mostly_in_its_shell": "p", "on_the_replaced_atom_when_undoped_percent": 1.4}, "scattering_potential_for_holes_eV_ang3": 41.0}}, "run_times": ["PBEsol relaxation of a doped cell in VASP, 6 runs (64 atoms): 129 to 334 s each on 16 vCPUs (AMD EPYC, Intel Xeon).", "r²SCAN relaxation of a doped cell in VASP, 2 runs (64 atoms): 1,252 to 7,647 s each on 32 vCPUs (AMD EPYC).", "r²SCAN relaxation of a doped cell in VASP (32 atoms): 510 s on 16 vCPUs (AMD EPYC).", "r²SCAN bands of the doped cell in VASP (32 atoms): 697 s on 32 vCPUs (Intel Xeon).", "r²SCAN stress of the doped cell in VASP (32 atoms): 1,641 s on 16 vCPUs (AMD EPYC).", "r²SCAN stress of the undoped cell in VASP (32 atoms): 1,314 s on 16 vCPUs (AMD EPYC).", "r²SCAN bands of the undoped cell in VASP (32 atoms): 660 s on 32 vCPUs (AMD EPYC).", "r²SCAN bands of the undoped cell with carriers in a uniform background in VASP (32 atoms): 679 s on 32 vCPUs (AMD EPYC).", "TASK bands of the doped cell in VASP (32 atoms): 893 s on 32 vCPUs (AMD EPYC).", "TASK bands of the undoped cell in VASP (32 atoms): 667 s on 32 vCPUs (AMD EPYC).", "TASK bands of the undoped cell with carriers in a uniform background in VASP (32 atoms): 710 s on 32 vCPUs (Intel Xeon).", "LAK bands of the doped cell in VASP (32 atoms): 627 s on 32 vCPUs (AMD EPYC).", "LAK bands of the undoped cell in VASP (32 atoms): 851 s on 32 vCPUs (Intel Xeon).", "LAK bands of the undoped cell with carriers in a uniform background in VASP (32 atoms): 651 s on 32 vCPUs (Intel Xeon).", "HSE06 bands of the doped cell in VASP (32 atoms): 2,807 s on 32 vCPUs (AMD EPYC).", "HSE06 bands of the undoped cell in VASP (32 atoms): 3,157 s on 32 vCPUs (Intel Xeon).", "HSE06 bands of the undoped cell with carriers in a uniform background in VASP (32 atoms): 2,037 s on 32 vCPUs (AMD EPYC)."]}